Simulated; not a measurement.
{"formula": "C12H22Br2MgN10O6", "space_group": "P-1", "property": "spin–orbit splittings at the band edges", "method": {"name": "r²SCAN with spin–orbit coupling", "program": "dft", "known_error": "In our tests on 11 semiconductors with no atom heavier than tellurium, r²SCAN's split-off energies were typically 5% under the measured ones (in Carrier and Wei, arXiv:cond-mat/0403409), while its gaps are usually too narrow, and its spin splittings have had only one test against measurement (Sakano et al., arXiv:1205.3005)."}, "notes": ["The bands, and so the gap, were made self-consistent with spin–orbit coupling, with no atom moved.", "The crystal has an inversion, which with time reversal keeps every level twofold, so no band's spins are split.", "Coordinates of k are in the reciprocal axes of the conventional cell.", "The remaining notes are on the crystal's structure and ground state.", "In a crystal of molecules, the gap in r²SCAN+rVV10 was typically 35 to 45% narrower than by G₀W₀ in our tests."], "structure": {"cell": {"a": 6.992, "b": 8.783, "c": 9.418, "alpha": 94.17, "beta": 90.18, "gamma": 111.11}, "sites": [["Mg", "1a", 0, 0, 0], ["C", "2i", 0.1915, 0.4764, 0.3265], ["C", "2i", 0.2423, 0.5097, 0.47], ["C", "2i", 0.3337, 0.0815, 0.5329], ["C", "2i", 0.3983, 0.6545, 0.5167], ["C", "2i", 0.4494, 0.7254, 0.276], ["C", "2i", 0.4951, 0.2348, 0.5806], ["O", "2i", 0.0549, 0.1845, 0.8653], ["O", "2i", 0.2318, 0.9424, 0.9019], ["O", "2i", 0.2174, 0.1641, 0.1454], ["N", "2i", 0.1018, 0.8449, 0.5319], ["N", "2i", 0.1177, 0.8913, 0.4019], ["N", "2i", 0.2369, 0.9622, 0.6167], ["N", "2i", 0.2626, 0.0395, 0.3985], ["N", "2i", 0.2965, 0.585, 0.2357], ["H", "2i", 0.0039, 0.1714, 0.7651], ["H", "2i", 0.0719, 0.3667, 0.2815], ["H", "2i", 0.1232, 0.3016, 0.8888], ["H", "2i", 0.1582, 0.4222, 0.5434], ["H", "2i", 0.2353, 0.9449, 0.7962], ["H", "2i", 0.2515, 0.8416, 0.921], ["H", "2i", 0.2433, 0.126, 0.2376], ["H", "2i", 0.2634, 0.5609, 0.1269], ["H", "2i", 0.3531, 0.2255, 0.112], ["H", "2i", 0.4359, 0.6825, 0.6296], ["H", "2i", 0.4776, 0.1979, 0.8081], ["Br", "2i", 0.2919, 0.584, 0.8932]], "relaxed_in": "r²SCAN+rVV10", "starting_structure": "a measured one from the Crystallography Open Database"}, "values": {"r²SCAN_gap_without_the_coupling_eV": 3.07, "r²SCAN_gap_with_the_coupling_eV": 3.03, "valence_top_at": "zone-boundary point k = (0, 0.5, −0.5)", "conduction_bottom_at": "zone-boundary point k = (0, 0.5, −0.5)", "valence_spin_splitting_meV": 0, "valence_spin_splitting_coefficient_α_eV_Å": 0, "conduction_spin_splitting_meV": 0, "conduction_spin_splitting_coefficient_α_eV_Å": 0}, "ground_state": {"method": "r²SCAN+rVV10", "program": "dft", "energy_above_hull_meV_per_atom": 198, "magnetic_order": "none"}, "notes_on_the_results": {"notes": ["Without the coupling, neither edge is a threefold level that lies clear of the other bands, so no split-off energy is given.", "The remaining notes are on the crystal's structure and ground state.", "Its volume ends 6% smaller than in the measured structure from which it began. The calculation leaves out thermal and zero-point expansion."]}, "run_times": {"this_property": ["r²SCAN single point, 2 runs (53 atoms): 7 s (24 k-points) and 13 s (72 k-points) on 16 vCPUs (AMD EPYC).", "r²SCAN single point with band energies, 3 runs (53 atoms, 24 k-points): from 14 s (bands at 47 k-points) to 22 s (bands at 106 k-points) on 16 vCPUs, summing to 52 s.", "r²SCAN+SOC single point with band energies (53 atoms, 24 k-points, with a search for the band edges over many further k-points): 45 s on 16 vCPUs (Intel Xeon).", "Together these used 31 vCPU-minutes."]}}